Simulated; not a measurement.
{"formula": "Ga3AlP4", "space_group": "P-43m", "property": "a dopant's or impurity's charge states, levels and formation energy", "of": {"defect": "C on Al's site"}, "series": ["Guests on Al's site in Ga3AlP4 (P-43m)", "C on Al's site in different crystals"], "results": {"r²SCAN": {"method": {"name": "r²SCAN supercell at one k-point, searched from several starting structures in PBEsol, corrected for its size, and set against HSE06's band edges, with the energies of the states that are stable or nearly so from a larger supercell of 96 atoms", "program": "VASP 6.6.1 for the supercells and the alignment of the band edges, and our DFT code for the host's permittivities, gap in HSE06 and competing phases, with our own scripts for the search, the relaxations and the size correction", "known_error": "As it's run here, 16 levels of single donors were 0.12 eV from measured ones on average, or 39% of their mean depth. It gave no value for 4 more, which may be the harder ones. The tests of the method as it's run here weren't blind: the calculation, and our rules for which values count, were refined after results on those cases had been seen, though nothing was fitted to them. With earlier builds and no larger supercell, a blind test missed our pass mark on 20 donors, whose depths were 0.15 eV from measured ones on average (75% of the mean depth). Formation energies were checked only for 8 interstitial 3d metals in Si, and were 0.43 eV (16%) from measured ones on average, and mostly too low.", "formation_energies": "They are VASP's, all raised by 0.01 eV, which is our DFT code's difference from it on single points at a charge of +1, each with its own elements. That is because VASP's PAW files here are lighter."}, "values": {"host_band_gap_in_HSE06_eV": 2.29, "stable_charges": [1, 0, -1], "transition_levels": [{"charges": "+1/0", "above_valence_band_eV": 1.43, "below_conduction_band_eV": 0.86}, {"charges": "0/-1", "above_valence_band_eV": 1.54, "below_conduction_band_eV": 0.75}], "formation_energy_with_fermi_level_at_valence_band_top_eV": {"+1": 2.39, "0": 3.82, "-1": 5.36}, "formation_energy_with_fermi_level_in_mid_gap_eV": 3.53, "growth_for_these_energies": {"favours_the_defect": "most", "chemical_potentials_from_elements_at_0_K_eV": {"C": 0.0, "Al": -1.49}, "in_equilibrium_with": ["elemental C", "elemental P", "solid AlP from the Materials Project"]}, "unpaired_electrons": {"+1": 0, "0": 1, "-1": 0}}, "bader_charges": {"method": "Bader's partition of r²SCAN's density in our DFT code, on VASP's structures and spins, in units of e. They are usually much smaller than formal charges.", "by_the_cell's_charge": {"+1": {"guest": -1.06, "atom_that_it_replaces": 2.21, "nearest_neighbours": [{"element": "P", "count": 4, "mean_charge": -0.32, "in_the_perfect_crystal": -1.24}]}, "0": {"guest": -1.41, "atom_that_it_replaces": 2.21, "nearest_neighbours": [{"element": "P", "count": 3, "mean_charge": -0.15, "in_the_perfect_crystal": -1.24}]}, "−1": {"guest": -1.79, "atom_that_it_replaces": 2.21, "nearest_neighbours": [{"element": "P", "count": 3, "mean_charge": -0.04, "in_the_perfect_crystal": -1.24}]}}}, "second_code": {"method": "Our DFT code repeated the stable states in r²SCAN as single points on VASP's structures and spins, with its own PAW files and its own energies of the elements. It then searched each for a lower electronic state, with the spin free and the atoms held. The structures, the band edges, any change in a larger supercell and any hydrogen-like estimate are taken from the first calculation, so those aren't checked.", "levels_above_valence_band": {"(+1/0)": {"VASP_eV": 1.43, "dft_eV": 1.45, "difference_as_percent_of_the_gap": 1.0}, "(0/−1)": {"VASP_eV": 1.54, "dft_eV": 1.54, "difference_as_percent_of_the_gap": 0.0}}, "formation_energy_from_the_elements_in_mid_gap": {"VASP_eV": 5.02, "dft_eV": 5.03, "difference_as_percent": 0.1}, "search_by_charge": {"+1": "It found no state more than 0.05 eV lower.", "0": "It found no state more than 0.05 eV lower.", "−1": "It found no state more than 0.05 eV lower."}}, "g0w0": {"method": "Our DFT code ran G₀W₀ from r²SCAN, without spin–orbit coupling, on the host's own cell, with a k-mesh of 3×3×3, and on the defect's closed shells, with the supercell's 48 sites and one k-point. A closed shell's quasiparticle gives the level with the atoms held, and our own code corrects that for the cell's size, taking its charge as a point. VASP's energy of the relaxation that follows is added where an electron leaves, and subtracted where one arrives. A level that takes several electrons at once is the mean of its steps. These levels weren't converged in the cell's size or checked against measurements, and a d or f level can depend strongly on the functional from which G₀W₀ starts.", "host's_gap_eV": 2.5, "levels": {"(+1/0)": {"r²SCAN's_level_as_percent_of_HSE06's_gap": 62, "G₀W₀'s_level_above_its_valence_band_eV": 1.64, "as_percent_of_its_gap": 66, "steps": [{"from_charge": 1, "to_charge": 0, "G₀W₀'s_level_with_the_atoms_held_eV": 2.08, "r²SCAN's_relaxation_energy_eV": 0.4, "change_in_a_larger_supercell_eV": -0.05}]}, "(0/−1)": {"r²SCAN's_level_as_percent_of_HSE06's_gap": 67, "G₀W₀'s_level_above_its_valence_band_eV": 1.63, "as_percent_of_its_gap": 65, "steps": [{"from_charge": -1, "to_charge": 0, "G₀W₀'s_level_with_the_atoms_held_eV": 1.37, "r²SCAN's_relaxation_energy_eV": 0.23, "change_in_a_larger_supercell_eV": 0.03}]}}}}, "HSE06": {"method": {"name": "HSE06 supercell at one k-point, with the atoms relaxed from where r²SCAN left them after a search in PBEsol, and corrected for its size, with r²SCAN's changes of energy in a larger supercell of 96 atoms", "program": "Our DFT code, after the semilocal runs in VASP 6.6.1, with our own scripts for the search, the relaxations and the size correction", "known_error": "As it's run here, 19 levels of single donors were 0.10 eV from measured ones on average, or 32% of their mean depth. It gave no value for 1 more, which may be the harder ones. The tests of the method as it's run here weren't blind: the calculation, and our rules for which values count, were refined after results on those cases had been seen, though nothing was fitted to them. With an earlier build of VASP, no larger supercell and the atoms held, a blind test missed our pass mark on 20 donors, whose depths were 0.13 eV from measured ones on average (59% of the mean depth)."}, "values": {"host_band_gap_eV": 2.29, "stable_charges": [1, -1], "further_charges_may_be_stable": true, "transition_levels": [{"charges": "+1/-1", "above_valence_band_eV": 1.56, "below_conduction_band_eV": 0.73}]}}, "DD-RSH-CAM": {"method": {"name": "DD-RSH-CAM supercell at one k-point, with the atoms relaxed from where r²SCAN left them after a search in PBEsol, and corrected for its size, with r²SCAN's changes of energy in a larger supercell of 96 atoms", "program": "Our DFT code, after the semilocal runs in VASP 6.6.1, with our own scripts for the search, the relaxations and the size correction", "known_error": "As it's run here, 20 levels of single donors were 0.15 eV from measured ones on average, or 50% of their mean depth, and mostly too deep. The tests of the method as it's run here weren't blind: the calculation, and our rules for which values count, were refined after results on those cases had been seen, though nothing was fitted to them. With an earlier build of VASP, no larger supercell and the atoms held, a blind test missed our pass mark on 17 donors, whose depths were 0.19 eV from measured ones on average (79% of the mean depth)."}, "values": {"host_band_gap_eV": 2.38, "stable_charges": [1, -1], "further_charges_may_be_stable": true, "transition_levels": [{"charges": "+1/-1", "above_valence_band_eV": 1.66, "below_conduction_band_eV": 0.72}]}}}, "formation_energy_from_the_elements_in_mid_gap": {"about": "The guest comes from its element at 0 K, and any atom that it replaces returns to its own, so no compound limits their chemical potentials. The Fermi level is in the middle of HSE06's gap, and each method has its own lowest charge there. The elements have r²SCAN's structures and magnetic orders in each method, but for weak moments and moves worth under 0.05 eV, and any change that r²SCAN found in a larger supercell is added in each. Unless it's noted otherwise, the r²SCAN and rev-vdW-DF2 values are VASP's, shifted by our DFT code's difference from it on single points in r²SCAN. The HSE06 value comes from the same code and supercells as its levels, with no dispersion forces. The rev-vdW-DF2 value comes from single points in VASP on r²SCAN's structures and spins, at each charge within 0.5 eV of the lowest in r²SCAN. HSE06's and rev-vdW-DF2's formation energies haven't been checked against measurements.", "r²SCAN": {"program": "VASP, shifted towards our DFT code", "charge": 1, "energy_eV": 5.03}, "HSE06": {"program": "our DFT code", "charge": 1, "energy_eV": 5.0, "by_charge_with_fermi_level_at_valence_band_top_eV": {"+1": 3.86, "−1": 6.97}}, "rev-vdW-DF2": {"program": "VASP, shifted towards our DFT code", "charge": 1, "energy_eV": 4.49}, "agreement": {"on_the_sign": "they agree", "spread_eV": 0.54, "spread_as_percent_of_the_mean_size": 11}}, "explaining_quantities": {"about": "These are for the first supercell, and the charges that came out stable, except those whose energy is only an estimate. Each functional relaxes from the last one's structure, and stops once it's predicted to gain under 8 meV more (16 in r²SCAN, after its first step), so distances may be a few hundredths of an Å off its own minimum, or still the last one's. One k-point can split bonds that should be equal, by as much as 6% for a soft centre in a narrow gap, and so a splitting of that size doesn't show a real distortion. A guest's move off its site may be false too. Orbitals are Kohn–Sham ones at the supercell's one k-point, which misses the band edges, and count from that functional's own valence-band top with no correction for the cell's charge, so they aren't transition levels. The nearest atoms needn't all be bonded.", "host_band_edges_on_r²SCAN's_structure_with_the_mean_potentials_aligned": {"r²SCAN": {"valence_band_top_eV": 0.0, "conduction_band_bottom_eV": 1.89}, "HSE06": {"valence_band_top_eV": -0.26, "conduction_band_bottom_eV": 2.03}}, "host_static_permittivity_in_r²SCAN_principal_values": [10.9, 10.9, 10.9], "r²SCAN": {"moments_and_shares": "within VASP's atomic spheres", "nearest_atoms_of_the_replaced_atom_Å": {"P": [2.36, 2.36, 2.36, 2.36]}, "by_charge": {"+1": {"nearest_atoms_Å": {"P": [1.98, 1.99, 1.98, 1.99]}, "guest_off_its_site_Å": 0.02, "largest_move_of_a_host_atom_Å": 0.4, "the_cell's_moment_μB": 0, "highest_filled_orbital": {"eV": -0.59, "percent_on_the_guest": 0}, "lowest_empty_orbital": {"eV": 1.69, "percent_on_the_guest": 22}}, "0": {"nearest_atoms_Å": {"P": [1.88, 1.88, 1.89, 2.7]}, "guest_off_its_site_Å": 0.44, "largest_move_of_a_host_atom_Å": 0.38, "the_cell's_moment_μB": 1, "moment_on_the_guest_μB": 0.28, "highest_filled_orbital": {"eV": 0.68, "percent_on_the_guest": 32}, "lowest_empty_orbital": {"eV": 1.54, "percent_on_the_guest": 29}}, "-1": {"nearest_atoms_Å": {"P": [1.83, 1.83, 1.83, 3.1]}, "guest_off_its_site_Å": 0.78, "largest_move_of_a_host_atom_Å": 0.41, "the_cell's_moment_μB": 0, "highest_filled_orbital": {"eV": 0.9, "percent_on_the_guest": 36}, "lowest_empty_orbital": {"eV": 2.1, "percent_on_the_guest": 4}}}}, "HSE06": {"moments_and_shares": "Hirshfeld's and Voronoi's, in our DFT code", "nearest_atoms_of_the_replaced_atom_Å": {"P": [2.36, 2.36, 2.36, 2.36]}, "by_charge": {"+1": {"nearest_atoms_Å": {"P": [1.98, 1.98, 1.98, 1.99]}, "guest_off_its_site_Å": 0.02, "largest_move_of_a_host_atom_Å": 0.4, "the_cell's_moment_μB": 0, "highest_filled_orbital": {"eV": -0.61, "percent_on_the_guest": 0}, "lowest_empty_orbital": {"eV": 2.22, "percent_on_the_guest": 9}}, "-1": {"nearest_atoms_Å": {"P": [1.83, 1.83, 1.83, 3.08]}, "guest_off_its_site_Å": 0.78, "largest_move_of_a_host_atom_Å": 0.41, "the_cell's_moment_μB": 0, "highest_filled_orbital": {"eV": 0.9, "percent_on_the_guest": 33}, "lowest_empty_orbital": {"eV": 2.54, "percent_on_the_guest": 2}}}}, "DD-RSH-CAM": {"moments_and_shares": "Hirshfeld's and Voronoi's, in our DFT code", "nearest_atoms_of_the_replaced_atom_Å": {"P": [2.35, 2.35, 2.35, 2.35]}, "by_charge": {"+1": {"nearest_atoms_Å": {"P": [1.97, 1.97, 1.97, 1.98]}, "guest_off_its_site_Å": 0.02, "largest_move_of_a_host_atom_Å": 0.4, "the_cell's_moment_μB": 0, "highest_filled_orbital": {"eV": -0.58, "percent_on_the_guest": 0}, "lowest_empty_orbital": {"eV": 2.29, "percent_on_the_guest": 9}}, "-1": {"nearest_atoms_Å": {"P": [1.82, 1.82, 1.82, 3.06]}, "guest_off_its_site_Å": 0.78, "largest_move_of_a_host_atom_Å": 0.41, "the_cell's_moment_μB": 0, "highest_filled_orbital": {"eV": 0.92, "percent_on_the_guest": 32}, "lowest_empty_orbital": {"eV": 2.65, "percent_on_the_guest": 2}}}}}, "structure": {"host": {"relaxed_in": "r²SCAN", "relaxed_by": "our DFT code", "cell": {"a": 5.459}, "sites": [["Ga", "3c", 0, 0.5, 0.5], ["Al", "1a", 0, 0, 0], ["P", "4e", 0.25, 0.25, 0.25]], "starting_structure": "an ordered model of a disordered alloy, made by putting other elements into a structure from the Materials Project or the Crystallography Open Database and relaxing it with the learned potential PET-OMat"}, "defect_in_r²SCAN": {"supercell_vectors_Å": [[-5.459, -5.459, 5.459], [-5.459, 5.459, 5.459], [-5.459, 0.0, -10.919]], "the_16_nearest_atoms_from_the_guest_by_charge_Å": {"+1": [["P", -1.14, -1.14, 1.14], ["P", 1.15, 1.14, 1.14], ["P", -1.15, 1.15, -1.14], ["P", 1.16, -1.14, -1.15], ["Ga", 0.05, -2.66, 2.66], ["Ga", -0.04, -2.66, -2.66], ["Ga", 0.05, 2.64, -2.67], ["Ga", -0.04, 2.65, 2.67], ["Ga", -2.67, 2.66, 0.05], ["Ga", -2.66, -2.67, -0.05], ["Ga", 2.67, 2.66, -0.05], ["Ga", -2.67, -0.06, -2.66], ["Ga", 2.67, -2.67, 0.05], ["Ga", 2.68, -0.05, 2.66], ["Ga", -2.66, 0.04, 2.69], ["Ga", 2.67, 0.05, -2.68]], "0": [["P", -0.95, -0.94, 1.32], ["P", -0.94, 1.32, -0.95], ["P", 1.32, -0.95, -0.96], ["P", 1.55, 1.57, 1.54], ["Ga", -2.44, -2.46, 0.21], ["Ga", 0.21, -2.45, -2.45], ["Ga", -2.46, 0.22, -2.45], ["Ga", 0.29, -2.39, 2.88], ["Ga", 0.31, 2.88, -2.38], ["Ga", -2.38, 2.88, 0.31], ["Ga", 2.89, -2.39, 0.28], ["Ga", -2.4, 0.3, 2.91], ["Ga", 2.91, 0.29, -2.41], ["P", -3.86, -1.12, -1.11], ["P", -1.12, -1.12, -3.86], ["P", -1.12, -3.87, -1.12]], "-1": [["P", 1.45, -0.78, -0.79], ["P", -0.79, -0.78, 1.46], ["P", -0.77, 1.47, -0.78], ["P", 1.76, 1.83, 1.77], ["Ga", -2.28, 0.44, -2.28], ["Ga", -2.28, -2.29, 0.43], ["Ga", 0.42, -2.28, -2.29], ["Ga", 0.46, -2.17, 3.05], ["Ga", 0.5, 3.06, -2.16], ["Ga", 3.06, -2.17, 0.46], ["Ga", -2.17, 3.06, 0.49], ["Ga", -2.18, 0.48, 3.08], ["Ga", 3.08, 0.47, -2.18], ["P", -3.66, -0.92, -0.92], ["P", -0.94, -3.67, -0.94], ["P", -0.94, -0.93, -3.68]]}}}, "notes": {"on all the methods": ["Charges from +1 to −1 were calculated, in a supercell of 48 atoms whose images lie 9.5 Å apart. There, at one mean-value k-point, away from Γ, VASP relaxed 35 defect structures with PBEsol, and then, with r²SCAN, the best at each charge that the defect held. A relaxation stops, often at its first step in the second functional, once it is predicted to gain under 4 meV more in the first or 8 meV in the second (16 after its first step), and that gain is counted. One that runs out of steps may have up to 50 meV left. The size correction (after Kumagai and Oba) uses a static permittivity of 10.9. Of the structures in PBEsol, 20 began from random distortions, at charges of +1, 0 and −1. Where PBEsol left other forms near the best there, the lowest few were relaxed in r²SCAN too. Last, four in PBEsol began from the best structure of a nearby charge. That stage found no clearly lower state that is counted. Since the first supercell's size can decide between close structures, one more of them, at a charge of 0, was relaxed in r²SCAN in a larger one too. No clearly lower state came of that.", "Only the nearest neighbours are listed, so longer bonds may be left out.", "Every value leaves out spin–orbit coupling, which in r²SCAN narrows the host's gap by 0.02 eV (1%).", "The host was relaxed with its symmetry kept. On a coarser k-mesh that both codes took, VASP's gap with the supercell's PAW files differs from our DFT code's in HSE06 by +0.000 eV (+0.0%), and in DD-RSH-CAM by +0.007 eV (+0.3%).", "DD-RSH-CAM's share of exact exchange comes from the electronic permittivity in r²SCAN, and wasn't made self-consistent. Fitted to the screening in the random-phase approximation on r²SCAN's bands, its inverse range is 1.25 Å⁻¹.", "The search can still miss a lower structure. In 91 settled defects of a random sample, twelve further random starting structures at each charge that they held lowered the least energy at some Fermi level by over 0.1 eV in 11, in r²SCAN's first supercell. The median of those falls was 0.4 eV (17% of the gap), and the largest 1.9 eV. Counting unstable charges too, 27 of 424 states fell by over 0.1 eV. This record's values include no such further random structures.", "To scale any error here, 0.1 eV is 4.4% of this crystal's gap in HSE06. The tests and other runs of ours that the methods' notes cite mostly used earlier builds of the programs."], "on r²SCAN": ["Aligned by the mean electrostatic potential, HSE06's valence-band top lies 0.26 eV below r²SCAN's, and its conduction-band bottom 0.14 eV above r²SCAN's, whose gap is 1.89 eV with the supercell's settings. Unless it is said below, a deep level stays put while those edges move, so its depth changes by that edge's shift.", "With r²SCAN, VASP also relaxed the states that are stable or nearly so in a larger supercell, of 96 atoms whose images lie 13.4 Å apart, and corrected them likewise. That changed their energies by +0.10 eV at +1, +0.05 eV at 0 and +0.08 eV at −1. The results include those changes, while the structures and the relaxation that follows a capture are the first cell's. Any other charge takes the change of the nearest one that was repeated. Counting from the valence-band top, the first cell alone gave (+1/0) at 1.48 eV; (0/−1) at 1.51 eV. A still larger cell might move the formation energy by up to as much again, either way.", "At a charge of +1, it has 4 P at 1.98 Å, where Al had 4 P at 2.36 Å. At a charge of 0, with one unpaired electron and 71% of the atoms' spin on one C and one P, it has 3 P at 1.88 Å, where Al had 4 P at 2.36 Å (of which 1 P is now 2.70 Å away), and lies 0.4 Å off the site. At a charge of −1, it has 3 P at 1.83 Å, where Al had 4 P at 2.36 Å (of which 1 P is now 3.10 Å away), and lies 0.8 Å off the site.", "These energies put the crystal 3 meV per atom above its competing phases of other formulas, which is within the functional's error, so it is taken as level with them, which narrows the chemical potentials' range or fixes them.", "The atoms then move, by 3.5 amu^½ Å in mass-weighted distance, and give 0.75 eV to phonons, so the emission peaks at 0.68 eV. Of that relaxation, 0.03 eV is the correction for the cell's size, mostly for the ions' polarisation beyond it. The motion and its forces are only those within the cell. By the forces that set off that motion, the phonons' mean energy is 22 meV, and so the Huang–Rhys factor is 34. That makes the band 0.30 eV wide at half its height in the cold, and 0.48 eV at 300 K. The two states' parabolas cross 0.15 eV up, which is the classical barrier to capture without light. Any error in HSE06's gap passes into these energies. Stiff modes rule the phonons' mean energy, so the Huang–Rhys factor is a lower bound. In our tests of an earlier version of this method in GaN, emission peaks were 0.15 to 0.9 eV too low, or 4 to 26% of its gap.", "The charge 0 is stable by only 0.06 eV, which is within this method's error, so it may not be stable at all.", "The chemical potentials rest on energies at 0 K in r²SCAN, by our DFT code, of the elements, the host and any competing phases, each relaxed within its symmetry and searched for lower magnetic states in small cells. Those phases were picked from lists of known and predicted crystals by earlier calculations and learned potentials' estimates, so one may have been missed. Unmeasured cells that seem to be only the host with a little of the guest weren't counted."], "on HSE06": ["Our DFT code then relaxed the perfect cell and three of the defect's structures in HSE06, on the same lattice. The perfect cell's atoms hardly moved. The valence-band top and the gap of 2.29 eV are HSE06's by our DFT code for the crystal's own cell, whose atoms were relaxed likewise, but on a k-mesh and with its symmetry kept. That hardly changed the gap.", "At each structure's end our DFT code searched for a lower electronic state, with the net spin free. The atoms were held in that search, so it can miss a state that is lower only once they have moved. For the states that count it found none more than 0.03 eV lower.", "With r²SCAN, VASP also relaxed the states that are stable or nearly so in a larger supercell, of 96 atoms whose images lie 13.4 Å apart, and corrected them likewise. That changed their energies by +0.10 eV at +1, +0.05 eV at 0 and +0.08 eV at −1. HSE06 wasn't run in that cell, and its energies at those charges are given the same changes. Any other charge takes the change of the nearest one that was repeated.", "As the Fermi level rises through the gap, the defect's charge goes from +1 to −1. (+1/−1) lies 1.56 eV above the valence-band top and 0.73 eV below the conduction-band bottom. It takes more than one electron at once, but there the charge 0 lies 0.04 eV higher, so near that a negative U isn't shown.", "At a charge of +1, it has 4 P at 1.98 Å, where Al had 4 P at 2.36 Å. At a charge of −1, it has 3 P at 1.83 Å, where Al had 4 P at 2.36 Å (of which 1 P is now 3.08 Å away), and lies 0.8 Å off the site.", "The defect's own relaxation in HSE06 gained 0.00 eV at +1, 0.00 eV at 0 and 0.01 eV at −1.", "The following capture's numbers are only for information, and aren't settled, since one of its two states isn't counted as stable. At a charge of −1 the defect can capture a hole from the valence-band top, which frees 1.52 eV. The atoms then move, by 2.1 amu^½ Å in mass-weighted distance, and give 0.27 eV to phonons, so the emission peaks at 1.25 eV. Of that relaxation, 0.04 eV is the correction for the cell's size, mostly for the ions' polarisation beyond it. The motion and its forces are only those within the cell. By the forces that set off that motion, the phonons' mean energy is 34 meV, and so the Huang–Rhys factor is 7.9. That makes the band 0.22 eV wide at half its height in the cold, and 0.30 eV at 300 K. The two states' parabolas cross 1.5 eV up, which is the classical barrier to capture without light. Any error in HSE06's gap passes into these energies. This capture is at the level (0/−1), 1.52 eV above the valence-band top and 0.77 eV below the conduction-band bottom. That isn't among the levels above, since the state at a charge of 0 misses being stable by 0.04 eV where it comes nearest. In that state, with one unpaired electron and 59% of the atoms' spin on one C and one P, it has 3 P at 1.88 Å, where Al had 4 P at 2.36 Å (of which 1 P is now 2.70 Å away), and lies 0.4 Å off the site."], "on DD-RSH-CAM": ["Our DFT code then relaxed the perfect cell and three of the defect's structures in DD-RSH-CAM, on the same lattice. The perfect cell's atoms moved by up to 0.01 Å, which gained 0.01 eV, and the defect's structures were given the same moves beforehand. The valence-band top and the gap of 2.38 eV are DD-RSH-CAM's by our DFT code for the crystal's own cell, whose atoms were relaxed likewise, but on a k-mesh and with its symmetry kept. That widened the gap by 0.01 eV. DD-RSH-CAM's share of exact exchange falls from 100% at short range to 11% at long range, which is the inverse of the crystal's electronic permittivity, and is half way between at 0.4 Å.", "At each structure's end our DFT code searched for a lower electronic state, with the net spin free. The atoms were held in that search, so it can miss a state that is lower only once they have moved. For the states that count it found none more than 0.03 eV lower.", "With r²SCAN, VASP also relaxed the states that are stable or nearly so in a larger supercell, of 96 atoms whose images lie 13.4 Å apart, and corrected them likewise. That changed their energies by +0.10 eV at +1, +0.05 eV at 0 and +0.08 eV at −1. DD-RSH-CAM wasn't run in that cell, and its energies at those charges are given the same changes. Any other charge takes the change of the nearest one that was repeated.", "As the Fermi level rises through the gap, the defect's charge goes from +1 to −1. (+1/−1) lies 1.66 eV above the valence-band top and 0.72 eV below the conduction-band bottom. It takes more than one electron at once, but there the charge 0 lies 0.02 eV higher, so near that a negative U isn't shown.", "That puts (+1/0) 0.86 eV and (0/−1) 0.75 eV below HSE06's conduction-band bottom.", "At a charge of +1, it has 4 P at 1.97 Å, where Al had 4 P at 2.35 Å. At a charge of −1, it has 3 P at 1.82 Å, where Al had 4 P at 2.35 Å (of which 1 P is now 3.06 Å away), and lies 0.8 Å off the site.", "The defect's own relaxation in DD-RSH-CAM gained 0.01 eV at +1, 0.01 eV at 0 and 0.01 eV at −1.", "The following capture's numbers are only for information, and aren't settled, since one of its two states isn't counted as stable. At a charge of −1 the defect can capture a hole from the valence-band top, which frees 1.64 eV. The atoms then move, by 2.0 amu^½ Å in mass-weighted distance, and give 0.26 eV to phonons, so the emission peaks at 1.38 eV. Of that relaxation, 0.04 eV is the correction for the cell's size, mostly for the ions' polarisation beyond it. The motion and its forces are only those within the cell. By the forces that set off that motion, the phonons' mean energy is 35 meV, and so the Huang–Rhys factor is 7.4. That makes the band 0.22 eV wide at half its height in the cold, and 0.29 eV at 300 K. The two states' parabolas cross 1.8 eV up, which is the classical barrier to capture without light. Any error in DD-RSH-CAM's gap passes into these energies. This capture is at the level (0/−1), 1.64 eV above the valence-band top and 0.74 eV below the conduction-band bottom. That isn't among the levels above, since the state at a charge of 0 misses being stable by 0.02 eV where it comes nearest. In that state, with one unpaired electron and 58% of the atoms' spin on one C and one P, it has 3 P at 1.87 Å, where Al had 4 P at 2.35 Å (of which 1 P is now 2.69 Å away), and lies 0.5 Å off the site."]}, "run_times": ["HSE06 single point, with a search for lower states, in our DFT code, 2 runs (48 atoms): 130 to 264 s each on 8 vCPUs (AMD EPYC, Intel Xeon).", "HSE06 relaxation, with a search for lower states, in our DFT code, 4 runs (48 atoms): 112 to 606 s each on 8 vCPUs (Intel Xeon).", "HSE06 band edges of the host in our DFT code, 2 runs (8 atoms): 19 to 21 s each on 16 vCPUs (Intel Xeon).", "HSE06 relaxation of the host's own cell in our DFT code (8 atoms): 9 s on 8 vCPUs (AMD EPYC).", "DD-RSH-CAM single point, with a search for lower states, in our DFT code, 2 runs (48 atoms): 128 to 417 s each on 8 vCPUs (AMD EPYC, Intel Xeon).", "DD-RSH-CAM relaxation, with a search for lower states, in our DFT code, 4 runs (48 atoms): 82 to 865 s each on 8 vCPUs (AMD EPYC, Intel Xeon).", "DD-RSH-CAM band edges of the host in our DFT code, 2 runs (8 atoms): 19 to 20 s each on 16 vCPUs (Intel Xeon).", "DD-RSH-CAM relaxation of the host's own cell in our DFT code (8 atoms): 35 s on 8 vCPUs (Intel Xeon).", "HSE06 single point of a reference in our DFT code, 2 runs (1 to 4 atoms): 7 to 16 s each on 8 vCPUs (AMD EPYC).", "r²SCAN single point, with a search for lower states, in our DFT code, 4 runs (48 atoms): 22 to 40 s each on 8 vCPUs (AMD EPYC).", "r²SCAN single point of a reference in our DFT code, 2 runs (1 to 4 atoms): 2 to 4 s each on 8 vCPUs (AMD EPYC).", "G₀W₀ of the host in our DFT code (8 atoms): 12 s on 16 vCPUs (Intel Xeon).", "G₀W₀ of a doped supercell in our DFT code, 2 runs (48 atoms): 58 to 117 s each on 16 vCPUs (Intel Xeon)."]}